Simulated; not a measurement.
{"formula": "Gd3ZnAlS7", "space_group": "P6_3", "property": "Bader charges", "method": {"name": "r²SCAN, with Bader's analysis of the density", "program": "our DFT code", "known_error": "In our tests on over 100 crystals, our DFT code's and VASP's mean charges of an element differed by 0.01 e in the median, and by about 0.3 e at most, in perchlorates, where our DFT code's match a calculation with all the electrons."}, "notes": ["Sites are numbered by element in the order of the structure's list, and are given only where an element's atoms differ by 0.05 e or more.", "A Bader charge is not an oxidation state: in a salt it's usually smaller, and in an alloy it also counts how the atoms share the space.", "Our own script averages the atoms' charges, and gives any maximum of the density on a bond between two like atoms of a non-metal or metalloid to those atoms.", "The remaining notes are on the crystal's structure and ground state.", "The gap in r²SCAN is typically 20 to 30% too narrow, by our tests.", "r²SCAN can choose the wrong magnetic order, or give one to a crystal that really has none."], "caution": "The crystal's structure or ground state is in some doubt; see the notes after the results.", "values": {"mean_charges_e": {"Gd": 1.98, "Zn": 0.82, "Al": 2.35, "S": -1.3}, "charges_of_unlike_sites_e": {"S1": -1.4, "S2": -1.4, "S3": -1.17}, "mean_basin_volumes_Å3": {"Gd": 16.8, "Zn": 12.5, "Al": 5.0, "S": 27.1}}, "structure": {"cell": {"a": 9.785, "c": 6.21}, "sites": [["Gd", "6c", 0.1524, 0.3792, 0], ["Zn", "2a", 0, 0, 0.1602], ["Al", "2b", "1/3", "2/3", 0.4224], ["S", "2b", "1/3", "2/3", 0.7843], ["S", "6c", 0.0948, 0.572, 0.2686], ["S", "6c", 0.1099, 0.2561, 0.5795]], "relaxed_in": "r²SCAN", "starting_structure": "a calculated one from the Materials Project"}, "ground_state": {"method": "r²SCAN", "program": "our DFT code", "energy_above_hull_meV_per_atom": 41, "magnetic_order": "antiferromagnetic", "kind_of_order_is_decided_in_this_method": false}, "notes_on_the_results": {"notes": ["The remaining notes are on the crystal's structure and ground state.", "The crystal's relaxation moved far from the starting structure.", "The magnetic order is undecided, since the lowest states are too close to rank with confidence."]}, "run_times": {"this_property": ["Our DFT code, r²SCAN single point with Bader charges (24 atoms, 96 k-points, spin-polarised): 2.6 min on 16 vCPUs (AMD EPYC)."]}}